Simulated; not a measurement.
{"formula": "La4O4SeS2", "space_group": "Amm2", "property": "electric field gradients and quadrupole couplings", "method": {"name": "r²SCAN", "program": "dft", "known_error": "In our tests on 74 crystals, 83 quadrupole couplings of various elements lay typically 10% from the measured ones, and within 25% four times in five, though small ones can be far off."}, "notes": ["The gradients are for atoms at rest. Vzz is the tensor's principal value of largest size. A coupling is the size of eQVzz/h, for the isotope's tabulated quadrupole moment Q (Stone, IAEA, INDC(NDS)-0833, 2021). A site's number counts its element's sites in the structure's order.", "The remaining notes are on the crystal's structure and ground state.", "The gap in r²SCAN is typically 20 to 30% too narrow, by our tests."], "caution": "Some of these results are doubtful; see the notes after them.", "structure": {"cell": {"a": 8.531, "b": 4.068, "c": 13.026}, "sites": [["La", "2a", 0, 0, 0], ["La", "2b", 0.5, 0, 0.011], ["La", "4c", 0.2392, 0, 0.6866], ["O", "2a", 0, 0, 0.5892], ["O", "2b", 0.5, 0, 0.6118], ["O", "4c", 0.246, 0, 0.0866], ["Se", "2a", 0, 0, 0.3113], ["S", "4c", 0.3735, 0, 0.3504]], "relaxed_in": "r²SCAN", "starting_structure": "a calculated one, made by putting other elements into a structure from the Materials Project or the Crystallography Open Database and relaxing it with the learned potential PET-OMat"}, "values": {"sites": {"La1": {"Vzz_1e21_V_per_m2": -11.3, "asymmetry": 0.45, "Vzz_axis": "along b", "isotope": "139La", "quadrupole_coupling_size_MHz": 56.3, "highest_NQR_line_MHz": 11.8}, "La2": {"Vzz_1e21_V_per_m2": 10.6, "asymmetry": 0.8, "Vzz_axis": "along c", "isotope": "139La", "quadrupole_coupling_size_MHz": 52.6, "highest_NQR_line_MHz": 10.5}, "La3": {"Vzz_1e21_V_per_m2": 8.68, "asymmetry": 0.04, "Vzz_axis": "at 64° to its shortest bond (to O)", "isotope": "139La", "quadrupole_coupling_size_MHz": 43.2, "highest_NQR_line_MHz": 9.26}, "O1": {"Vzz_1e21_V_per_m2": -1.07, "asymmetry": 0.23, "isotope": "17O", "quadrupole_coupling_size_MHz": 0.665, "highest_NQR_line_MHz": 0.197}, "O2": {"Vzz_1e21_V_per_m2": 0.77, "asymmetry": 0.09, "isotope": "17O", "quadrupole_coupling_size_MHz": 0.477, "highest_NQR_line_MHz": 0.143}, "O3": {"Vzz_1e21_V_per_m2": 0.59, "asymmetry": 0.52, "isotope": "17O", "quadrupole_coupling_size_MHz": 0.362, "highest_NQR_line_MHz": 0.104}, "Se": {"Vzz_1e21_V_per_m2": 5.44, "asymmetry": 0.86}, "S": {"Vzz_1e21_V_per_m2": 24.5, "asymmetry": 0.03, "isotope": "33S", "quadrupole_coupling_size_MHz": 41.2, "highest_NQR_line_MHz": 20.6}}}, "ground_state": {"method": "r²SCAN", "program": "dft", "energy_above_hull_meV_per_atom": 2, "magnetic_order": "none"}, "notes_on_the_results": {"notes": ["Where the asymmetry is near 1, Vzz's sign and axis say little."]}, "run_times": {"this_property": ["r²SCAN single point with electric field gradients (11 atoms, 162 k-points): 25 s on 4 vCPUs (AMD EPYC)."]}}